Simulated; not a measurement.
{"formula": "Ag3Mn(PO4)2", "space_group": "P-1", "property": "electronic permittivity and Born charges", "method": {"name": "HSE06 perturbation theory, with the ions held, on the structure from r²SCAN+U (U = 1.7 eV on Mn), in its magnetic order", "program": "dft", "known_error": "In our tests of HSE06 on 15 magnetic insulators, beside four in which it gave no value or didn't finish, the electronic permittivity was typically 6% from the measured one, and no crystal's mean error was much over 10%, except in two compounds of Eu, whose values were 20 and 51% too high."}, "notes": ["The indices and the reflectance, at normal incidence, hold well below the gap and above the vibrations, and the polarisability is by Clausius and Mossotti's relation. A single permittivity is a mean over directions, and the single index and the reflectance follow from the mean electronic permittivity. The principal indices are listed lowest first, and the birefringence is their spread.", "Tensors have x along a and y in the plane of a and b, and a Born tensor is that of the atom at its site's listed position, with a row for each direction of the field. An element's sites are numbered in the structure's order.", "The structure's stability wasn't tested in HSE06.", "The remaining notes are on the crystal's structure and ground state.", "In our tests on oxides, the gap in r²SCAN with a U missed measured ones by 0.5 eV on average, and was about as often too wide as too narrow.", "r²SCAN+U can choose the wrong magnetic order, or give one to a crystal that really has none."], "caution": "Some of these results are doubtful; see the notes after them.", "values": {"electronic_permittivity": 3.86, "refractive_index": 1.97, "principal_refractive_indices": [1.892, 1.998, 2.005], "birefringence": 0.113, "reflectance_below_the_gap": 0.106, "electronic_polarisability_Å3_per_formula_unit": 19.9, "electronic_permittivity_tensor": [[3.99, 0.07, -0.05], [0.07, 3.8, 0.2], [-0.05, 0.2, 3.8]], "born_charges_e": [{"site": "Ag1", "mean": 1.27, "tensor": [[1.4, 0.34, 0.03], [0.32, 1.04, -0.12], [-0.02, -0.2, 1.39]]}, {"site": "Ag2", "mean": 1.33, "tensor": [[1.34, 0.06, 0.37], [0.13, 1.27, 0.16], [0.28, 0.06, 1.37]]}, {"site": "Mn", "mean": 3.79, "tensor": [[4.14, 0.41, -0.43], [0.1, 3.5, 0.31], [0.11, 0.52, 3.73]]}, {"site": "P", "mean": 3.96, "tensor": [[4.17, -0.17, 0.34], [0.22, 3.94, 0.22], [-0.34, 0.67, 3.77]]}, {"site": "O1", "mean": -1.98, "tensor": [[-2.56, -0.8, -1.11], [-0.83, -1.52, -0.57], [-0.95, -0.56, -1.86]]}, {"site": "O2", "mean": -1.91, "tensor": [[-1.83, 0, 0.27], [-0.08, -1.5, -0.09], [0.56, -0.1, -2.4]]}, {"site": "O3", "mean": -2.05, "tensor": [[-2.41, 0.84, 0.46], [0.7, -1.89, -0.19], [0.64, -0.35, -1.86]]}, {"site": "O4", "mean": -1.87, "tensor": [[-1.48, -0.3, -0.13], [-0.34, -2.57, 0.37], [-0.23, 0.13, -1.57]]}]}, "structure": {"cell": {"a": 4.773, "b": 5.228, "c": 7.63, "alpha": 83.41, "beta": 85.23, "gamma": 64.31}, "sites": [["Ag", "1a", 0, 0, 0], ["Ag", "2i", 0.3697, 0.3561, 0.1433], ["Mn", "1b", 0, 0, 0.5], ["P", "2i", 0.3537, 0.3035, 0.7011], ["O", "2i", 0.1884, 0.2274, 0.5684], ["O", "2i", 0.2189, 0.2726, 0.8909], ["O", "2i", 0.2935, 0.9079, 0.2976], ["O", "2i", 0.3183, 0.6111, 0.6642]], "relaxed_in": "r²SCAN+U (U = 1.7 eV on Mn)", "starting_structure": "a guess, made by putting other elements into another crystal's structure, and relaxing or resizing it with learned potentials"}, "ground_state": {"method": "r²SCAN+U", "program": "dft", "energy_above_hull_meV_per_atom": 0, "magnetic_order": "antiferromagnetic"}, "notes_on_the_results": {"notes": ["Where the gap without exact exchange is narrow or closed, as it is here, HSE06's electronic permittivity can be far off."]}, "run_times": {"this_property": ["HSE06 single point (28 atoms, 36 k-points, spin-polarised): 20 min on 16 vCPUs (AMD EPYC).", "HSE06 DFPT permittivity and Born charges with their ground state (28 atoms, 36 k-points, further k-points of its own for the field's response, spin-polarised): 19 min on 32 vCPUs (AMD EPYC).", "Together these used 15 vCPU-hours."]}}